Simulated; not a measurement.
{"formula": "Mg3Pd4Sn2", "space_group": "P-3m1", "property": "orbital make-up of the electronic states", "method": {"name": "r²SCAN, with Löwdin's projections of the states", "program": "our DFT code", "known_error": "In our tests on 61 crystals, our DFT code and VASP agreed within 0.05 eV on a centre and 1 point on a share nine times in ten, but another choice of orbitals often changes a share by 10 to 60% of itself, and typically moves a centre by 0.1 eV, or by 0.3 for an early metal's d and 0.7 for a metal's p."}, "notes": ["Our DFT code projects the states on free atoms' orbitals, made orthogonal by Löwdin's method, and our own script averages over energy, so counts and shares are approximate.", "A shell's centre is the mean energy of the middle 80% of its filled states, over all its element's atoms, and its marks are the means around their 10% and 90% points. Its count includes its share of the bonds, so a formally empty shell has one too.", "Energies are from the Fermi level, and states are counted down to −12 eV, or −17 for Sn 5s and Sn 5p. A shell may have gaps between its marks, so its centre is a mean and needn't be a level. Weight in a distant band can pull a mark far out, and the centre too.", "Densities of states are of both spins, and are converged to about 5%, except beside narrow peaks and in dips. Those at the Fermi level are averaged over about 0.1 eV, so beside a steep edge they take in its tail.", "The rest of the states lies in shells that aren't named, such as most elements' outer s, or in no orbital, as between the atoms. Most metals' empty p shells aren't projected on, so their neighbours' counts and shares take in part of that weight.", "These states are calculated without spin–orbit coupling, which would split Sn 5p."], "structure": {"cell": {"a": 4.531, "c": 8.652}, "sites": [["Mg", "1a", 0, 0, 0], ["Mg", "2d", "1/3", "2/3", 0.4241], ["Pd", "2c", 0, 0, 0.3349], ["Pd", "2d", "1/3", "2/3", 0.1059], ["Sn", "2d", "1/3", "2/3", 0.7851]], "relaxed_in": "r²SCAN", "starting_structure": "a calculated one from the Alexandria database"}, "values": {"filled_shells": {"Pd 4d": {"electrons_per_atom": 9.5, "centre_eV": -3.33, "lower_mark_eV": -4.8, "upper_mark_eV": -1.9}, "Sn 5s": {"electrons_per_atom": 1.5, "centre_eV": -7.99, "lower_mark_eV": -9.6, "upper_mark_eV": -1.8}, "Sn 5p": {"electrons_per_atom": 3.3, "centre_eV": -3.59, "lower_mark_eV": -5.9, "upper_mark_eV": -0.6}}, "states_at_the_fermi_level_per_eV_per_atom": 0.29, "mean_states_per_eV_per_atom_in_ranges_from_the_fermi_level": {"−1.5 to 0 eV": 0.39, "−0.3 to 0 eV": 0.34, "0 to 0.3 eV": 0.27, "0 to 1.5 eV": 0.24}, "shares_at_the_fermi_level_percent": {"Sn 5p": 40, "Pd 4d": 28, "Sn 5s": 5, "the rest": 28}, "states_at_the_fermi_level_per_eV_per_atom_of_its_element": {"Pd 4d": 0.18, "Sn 5s": 0.061, "Sn 5p": 0.52}}, "ground_state": {"method": "r²SCAN", "program": "our DFT code", "energy_above_hull_meV_per_atom": 48, "magnetic_order": "none"}, "notes_on_the_results": {"notes": ["Within 1.5 eV of the Fermi level the density of states, per eV and atom and averaged over about 0.1 eV, is highest (0.55) at −0.90 eV. Within 1.5 eV of the Fermi level it is lowest (0.16) at the upper end of that range."]}, "run_times": {"this_property": ["Our DFT code, r²SCAN single point with density of states (9 atoms, 324 k-points, 2,312-point k-mesh for the density of states): 15 s on 16 vCPUs (AMD EPYC)."]}}